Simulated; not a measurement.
{"material": "amorphous SiO₂/largely crystalline HfO₂ with an oxide layer of 75% Y and 25% Li", "family": "dipole layers between amorphous silica and largely crystalline hafnia", "design": {"dopant": "Li", "codopant": "Y", "share": 75}, "added_cations_1e14_per_cm2": {"Li": 1.81, "Y": 5.44}, "method": "Learned potentials made this structure. NEP89 quenched the two films, and PET-MAD relaxed them, and then, with every mass set to 25 u, melted the middle of the stack at 5000 K, held it at 3200 K for 4.5 ps, cooled it to 1400 K in 9 ps and then to 100 K, and relaxed it. r²SCAN at 500 eV (PAW, Γ point, dipole correction) then relaxed it for up to 12 steps, towards 0.12 eV/Å. Atoms tagged 0 stayed where the potentials put them, and those tagged 2 moved as one body. The undoped stacks' and crystalline oxides' values were calculated beforehand in the DFT code, with the same PAW files. A threshold shift is the vacuum step of a blank, which is the same stack with a layer of HfO₂, less this stack's.", "check_against_measurements": "This method missed its check: for six elements, differences between mean shifts were 0.32 V off, where 0.25 was allowed and predicting no change gives 0.44. That supports a large change's direction, and not its size. The other quantities are unchecked. No measured shift was compared for Li. Measured with Y alone, in other stacks: −0.14 V for 0.1 nm of its oxide, and −0.22 V for 0.7 nm (Zheng et al., IEEE Transactions on Electron Devices, 2022).", "limits": "There is no silicon channel, gate metal or fixed charge, and the layer was put at the interface by hand. The potentials have no explicit long-range electrostatics. PET-MAD's energies favour large dipoles more than r²SCAN's do, so it probably exaggerates differences between layers. The slab's free faces can set its gap. The melt's height is fixed by an assumed volume for each oxide, which the added thickness mostly repeats.", "note": "This is one small glass. Its step scatters from glass to glass by 0.6 to 1.2 V, depending on the layer, so only the mean of many is a prediction. A state's shares are as the DFT code divides it among the atoms, and another division would give other shares.", "zero_of_the_shifts": "The blank only adds HfO₂ to HfO₂, which should shift nothing, yet its vacuum step lies 0.26 ± 0.05 V from that of the stack with no layer, for an unknown cause. So the zero of these shifts is unsure by about that much, and those from the blank were mostly more negative than the measured ones.", "threshold_shift_of_all_cells_V": {"mean": -0.529, "standard_error": 0.073, "cells": 128, "mean_from_the_stack_with_no_layer": -0.265}, "r2SCAN": {"vacuum_step_hafnia_less_silica_eV": 0.117, "slab_gap_eV": 3.676, "highest_filled_state_shares": {"O": 0.94, "Si": 0.0, "Hf": 0.05, "Y": 0.01, "Li": 0.0}, "lowest_empty_state_shares": {"O": 0.61, "Si": 0.38, "Hf": 0.0, "Y": 0.01, "Li": 0.01}, "threshold_shift_V": -1.083, "largest_force_left_eV_per_angstrom": 0.441, "dopants": {"Li": {"effective_coordination_number": 3.13, "oxygen_bond_angstrom": 1.933, "share_of_its_oxygens_on_Si": 0.86, "share_of_its_oxygens_on_Hf": 0.0}, "Y": {"effective_coordination_number": 4.55, "oxygen_bond_angstrom": 2.206, "share_of_its_oxygens_on_Si": 0.59, "share_of_its_oxygens_on_Hf": 0.59}}, "Si_O_Si_bridges": 41, "oxygens_on_one_Si": 14, "O_O_bonds": 0}, "HSE06_on_that_structure": {"vacuum_step_hafnia_less_silica_eV": 0.084, "slab_gap_eV": 4.593}, "structure_from_the_learned_potentials": {"cell_angstrom": [10.5, 10.5, 29.0], "elements": "O Si Si Si O O O Si O O O O O O O Si O O Si Si O O Si O O Si O O Si O Si O Si O Si O O O Si O O O O O Si Si O O O Si O O O O Si O O Si O O O O O Si O Si O Si Si Si O O O O Hf O O O Hf Hf O Hf O Hf Hf O O Hf O O O O Hf O O O O Hf Hf O O O Hf O O Hf O O O O Hf O Hf Hf O O Hf Hf Hf O O O O O O O O O Hf O O Hf Hf Hf Hf O O O O Hf O O O O O Y O O O O Y Li Y Y Y Y O O O O O Li", "tags": "000101011001010100111011011100010111100000010000100101010111101011000101121212111112222212121112122222221121222112121211212212111121221211222111111111111111111111", "positions_angstrom": [[7.743, 0.365, 5.744], [9.655, 6.299, 8.363], [7.18, 1.645, 6.619], [8.348, 6.44, 11.387], [1.966, 5.513, 5.946], [2.75, 3.916, 9.896], [10.245, 7.582, 7.578], [1.704, 8.771, 10.308], [2.58, 2.852, 12.923], [6.762, 8.245, 5.55], [7.498, 1.3, 8.197], [6.618, 2.097, 11.042], [8.402, 5.485, 7.712], [4.453, 0.177, 12.825], [0.429, 5.288, 8.285], [0.296, 0.821, 10.124], [3.124, 0.401, 6.971], [3.268, 7.054, 7.709], [9.282, 0.637, 13.815], [5.156, 6.684, 11.368], [8.712, 7.755, 12.33], [9.973, 4.476, 5.993], [3.318, 7.67, 15.321], [4.285, 5.578, 12.151], [5.882, 6.712, 7.537], [8.713, 8.089, 13.976], [8.864, 5.195, 12.246], [7.471, 10.176, 10.281], [1.796, 0.036, 7.841], [5.55, 1.588, 6.42], [4.544, 6.226, 8.295], [0.217, 1.477, 13.648], [3.195, 3.532, 8.387], [9.098, 6.684, 9.914], [10.166, 4.716, 13.111], [1.296, 1.314, 11.272], [7.281, 8.129, 14.664], [1.057, 1.199, 8.735], [6.973, 10.341, 8.746], [4.412, 6.795, 5.41], [4.245, 4.676, 7.913], [9.366, 8.758, 5.558], [4.045, 2.17, 8.496], [4.922, 8.148, 12.017], [7.913, 9.271, 6.139], [8.308, 4.665, 6.315], [7.144, 5.593, 5.511], [2.264, 9.379, 8.886], [6.172, 2.062, 17.813], [2.872, 6.86, 6.131], [5.365, 10.351, 8.388], [4.606, 6.608, 9.844], [7.734, 9.245, 7.788], [3.171, 8.636, 14.019], [6.051, 6.814, 5.925], [0.876, 5.753, 13.277], [7.751, 3.126, 6.289], [7.869, 1.157, 11.045], [8.82, 1.051, 15.273], [2.616, 9.318, 11.527], [9.7, 7.304, 15.015], [1.903, 3.441, 7.375], [6.754, 6.372, 11.249], [0.908, 4.65, 6.852], [1.53, 7.201, 10.454], [3.828, 9.23, 12.611], [0.64, 10.018, 6.869], [0.274, 8.526, 6.378], [4.538, 0.976, 7.538], [1.164, 2.286, 12.534], [1.712, 7.989, 5.74], [9.32, 1.459, 10.302], [1.772, 7.321, 15.89], [2.368, 5.826, 21.768], [9.956, 2.432, 19.535], [10.341, 2.331, 21.562], [9.219, 9.778, 17.577], [2.369, 9.326, 21.771], [4.87, 2.278, 19.391], [5.002, 5.827, 19.447], [6.373, 5.997, 17.976], [10.025, 5.898, 19.433], [3.452, 2.451, 17.66], [3.834, 9.325, 23.169], [6.499, 0.582, 22.067], [7.614, 2.333, 21.769], [5.086, 5.831, 21.585], [6.499, 7.58, 22.067], [6.24, 4.017, 19.723], [5.129, 0.579, 23.541], [9.216, 5.23, 17.247], [7.945, 4.082, 23.585], [10.159, 9.275, 19.428], [6.601, 4.143, 16.177], [8.748, 2.335, 17.77], [7.611, 9.332, 21.772], [3.83, 0.364, 19.138], [3.834, 2.325, 23.169], [9.091, 2.33, 23.149], [10.383, 7.58, 23.516], [7.943, 0.583, 23.584], [10.34, 5.829, 21.562], [3.833, 5.825, 23.167], [5.086, 9.331, 21.586], [1.082, 7.573, 19.913], [2.095, 0.761, 18.111], [2.686, 7.575, 23.585], [8.946, 0.579, 19.738], [2.686, 4.075, 23.585], [5.13, 7.577, 23.542], [1.254, 0.575, 22.05], [9.075, 7.608, 19.34], [2.382, 7.484, 18.156], [1.254, 4.075, 22.047], [3.822, 7.75, 19.466], [2.686, 0.575, 23.59], [0.226, 5.689, 15.907], [9.091, 5.829, 23.149], [2.246, 4.14, 18.245], [8.91, 4.183, 19.639], [10.385, 4.077, 23.518], [6.37, 9.414, 17.802], [10.382, 0.58, 23.517], [5.13, 4.079, 23.543], [6.208, 7.562, 20.04], [5.087, 2.332, 21.586], [6.305, 0.571, 19.92], [3.863, 8.393, 16.718], [5.209, 9.255, 19.48], [3.525, 5.741, 17.931], [2.369, 2.324, 21.771], [7.642, 0.535, 18.198], [1.254, 7.576, 22.047], [9.09, 9.33, 23.149], [7.496, 4.199, 17.901], [7.613, 5.831, 21.77], [1.301, 9.258, 17.996], [0.984, 4.152, 19.899], [7.944, 7.58, 23.584], [6.499, 4.081, 22.068], [10.339, 9.33, 21.562], [1.019, 0.6, 19.857], [1.281, 0.671, 16.222], [9.789, 4.234, 14.621], [0.229, 9.664, 10.355], [6.08, 7.529, 16.404], [1.476, 4.146, 16.225], [5.154, 3.165, 13.916], [8.304, 0.756, 12.563], [4.455, 6.553, 15.089], [10.396, 2.443, 16.034], [4.845, 5.095, 13.879], [5.073, 2.807, 15.932], [2.189, 5.334, 11.414], [4.635, 2.205, 12.169], [0.166, 9.337, 16.033], [0.236, 3.562, 12.09], [0.96, 5.983, 17.944], [3.744, 3.974, 19.683], [9.616, 9.52, 13.929], [0.878, 2.432, 18.093], [9.037, 8.927, 10.729]]}, "structure_after_r2SCAN": {"cell_angstrom": [10.5, 10.5, 29.0], "elements": "O Si Si Si O O O Si O O O O O O O Si O O Si Si O O Si O O Si O O Si O Si O Si O Si O O O Si O O O O O Si Si O O O Si O O O O Si O O Si O O O O O Si O Si O Si Si Si O O O O Hf O O O Hf Hf O Hf O Hf Hf O O Hf O O O O Hf O O O O Hf Hf O O O Hf O O Hf O O O O Hf O Hf Hf O O Hf Hf Hf O O O O O O O O O Hf O O Hf Hf Hf Hf O O O O Hf O O O O O Y O O O O Y Li Y Y Y Y O O O O O Li", "tags": "000101011001010100111011011100010111100000010000100101010111101011000101121212111112222212121112122222221121222112121211212212111121221211222111111111111111111111", "positions_angstrom": [[7.743, 0.365, 5.744], [9.655, 6.299, 8.363], [7.18, 1.645, 6.619], [8.515, 6.627, 11.405], [1.966, 5.513, 5.946], [2.841, 3.878, 9.926], [10.245, 7.582, 7.578], [1.66, 8.796, 10.276], [2.593, 2.936, 12.901], [6.762, 8.245, 5.55], [7.498, 1.3, 8.197], [6.69, 2.269, 10.849], [8.402, 5.485, 7.712], [4.557, 0.462, 12.114], [0.429, 5.288, 8.285], [0.288, 0.844, 10.112], [3.124, 0.401, 6.971], [3.268, 7.054, 7.709], [9.265, 0.889, 13.785], [5.297, 6.808, 11.342], [9.117, 7.981, 12.132], [9.973, 4.476, 5.993], [4.077, 8.032, 14.9], [4.43, 5.708, 12.137], [5.882, 6.712, 7.537], [9.306, 8.377, 13.762], [9.028, 5.424, 12.322], [7.474, 10.224, 10.279], [1.796, 0.036, 7.841], [5.55, 1.588, 6.42], [4.544, 6.226, 8.295], [0.149, 1.813, 13.559], [3.195, 3.532, 8.387], [9.125, 6.747, 9.865], [10.427, 4.922, 12.979], [1.277, 1.357, 11.258], [7.866, 8.37, 14.378], [1.057, 1.199, 8.735], [6.973, 10.341, 8.746], [4.412, 6.795, 5.41], [4.245, 4.676, 7.913], [9.366, 8.758, 5.558], [4.045, 2.17, 8.496], [5.014, 8.355, 11.696], [7.913, 9.271, 6.139], [8.308, 4.665, 6.315], [7.144, 5.593, 5.511], [2.264, 9.379, 8.886], [7.313, 2.416, 17.402], [2.872, 6.86, 6.131], [5.365, 10.351, 8.388], [4.671, 6.554, 9.843], [7.734, 9.245, 7.788], [3.624, 9.126, 13.784], [6.051, 6.814, 5.925], [1.175, 5.945, 13.054], [7.751, 3.126, 6.289], [7.86, 1.246, 10.993], [8.54, 1.288, 15.153], [2.565, 9.32, 11.495], [10.44, 7.646, 14.645], [1.903, 3.441, 7.375], [6.911, 6.592, 11.309], [0.908, 4.65, 6.852], [1.488, 7.23, 10.327], [3.987, 9.51, 12.235], [0.64, 10.018, 6.869], [0.274, 8.526, 6.378], [4.538, 0.976, 7.538], [1.181, 2.47, 12.387], [1.712, 7.989, 5.74], [9.33, 1.501, 10.27], [2.589, 7.545, 15.444], [3.45, 6.101, 21.216], [11.029, 2.7, 18.984], [11.423, 2.606, 21.01], [10.313, 10.124, 16.874], [3.451, 9.601, 21.219], [5.924, 2.526, 18.867], [6.005, 6.086, 18.938], [7.318, 6.185, 17.438], [11.009, 6.156, 18.911], [4.551, 2.669, 17.096], [4.917, 9.6, 22.617], [7.581, 0.857, 21.515], [8.696, 2.608, 21.217], [6.169, 6.106, 21.033], [7.581, 7.855, 21.515], [7.278, 4.316, 19.238], [6.212, 0.854, 22.989], [10.118, 5.645, 16.897], [9.027, 4.357, 23.034], [11.196, 9.6, 18.853], [7.636, 4.327, 15.608], [9.884, 2.651, 17.172], [8.694, 9.606, 21.22], [4.884, 0.622, 18.61], [4.917, 2.6, 22.617], [10.174, 2.605, 22.598], [11.466, 7.855, 22.964], [9.025, 0.858, 23.032], [11.422, 6.104, 21.01], [4.916, 6.1, 22.615], [6.168, 9.606, 21.034], [2.139, 7.865, 19.39], [3.182, 0.999, 17.539], [3.769, 7.85, 23.033], [10.004, 0.843, 19.091], [3.769, 4.35, 23.033], [6.212, 7.852, 22.99], [2.337, 0.85, 21.498], [10.148, 7.931, 18.797], [3.342, 7.748, 17.718], [2.337, 4.35, 21.495], [4.901, 8.026, 18.89], [3.768, 0.85, 23.038], [1.04, 5.983, 15.505], [10.174, 6.104, 22.597], [3.316, 4.387, 17.679], [9.941, 4.404, 19.133], [11.467, 4.352, 22.966], [7.353, 9.716, 17.228], [11.464, 0.855, 22.965], [6.212, 4.354, 22.991], [7.277, 7.834, 19.472], [6.17, 2.607, 21.034], [7.366, 0.835, 19.376], [4.671, 8.772, 16.242], [6.291, 9.554, 18.97], [4.522, 6.045, 17.382], [3.451, 2.599, 21.219], [8.717, 0.8, 17.491], [2.336, 7.851, 21.495], [10.172, 9.604, 22.597], [8.468, 4.44, 17.397], [8.696, 6.106, 21.218], [2.299, 9.529, 17.424], [2.04, 4.403, 19.336], [9.027, 7.855, 23.032], [7.581, 4.356, 21.516], [11.422, 9.605, 21.01], [2.105, 0.853, 19.298], [2.311, 0.941, 15.627], [10.352, 4.424, 14.501], [0.214, 9.699, 10.312], [6.778, 7.77, 16.052], [2.333, 4.455, 15.699], [5.47, 3.288, 13.641], [8.246, 0.949, 12.547], [5.198, 6.968, 14.529], [11.498, 2.72, 15.572], [5.095, 5.16, 13.846], [6.529, 2.666, 15.314], [2.384, 5.505, 11.271], [4.694, 2.564, 11.896], [1.309, 9.557, 15.38], [0.369, 3.794, 11.858], [1.954, 6.212, 17.462], [4.784, 4.242, 19.117], [9.979, 9.906, 13.769], [1.993, 2.67, 17.562], [9.033, 8.956, 10.441]]}, "run_times": ["melt and quench of 2 cells with the learned potential PET-MAD, 64 runs (162 atoms): 1,920 to 5,790 s each on 4 vCPUs (AMD EPYC, Intel Xeon).", "r²SCAN relaxation, 128 runs (162 atoms): 92 to 1,271 s each on 16 vCPUs (AMD EPYC, Intel Xeon).", "HSE06 single point, 4 runs (162 atoms): 438 to 804 s each on 16 vCPUs (AMD EPYC, Intel Xeon)."]}